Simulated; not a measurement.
{"formula": "LaCuSnSe3", "space_group": "Cmcm", "property": "orbital make-up of the electronic states", "method": {"name": "r²SCAN+rVV10, with Löwdin's projections of the states", "program": "our DFT code", "known_error": "In our tests on 61 crystals, our DFT code and VASP agreed within 0.05 eV on a centre and 1 point on a share nine times in ten, but another choice of orbitals often changes a share by 10 to 60% of itself, and typically moves a centre by 0.1 eV, or by 0.3 for an early metal's d and 0.7 for a metal's p."}, "notes": ["Our DFT code projects the states on free atoms' orbitals, made orthogonal by Löwdin's method, and our own script averages over energy, so counts and shares are approximate.", "A shell's centre is the mean energy of the middle 80% of its filled states, over all its element's atoms, and its marks are the means around their 10% and 90% points. Its count includes its share of the bonds, so a formally empty shell has one too.", "Energies are from the valence-band top, and states are counted down to −12 eV, or −17 for La 5d, Sn 5s, Sn 5p and Se 4p. A shell may have gaps between its marks, so its centre is a mean and needn't be a level. Weight in a distant band can pull a mark far out, and the centre too.", "The shares of the highest filled and the lowest empty state are means over any states that are degenerate with them. Those within 0.3 eV can differ, since a flatter band nearby can outweigh that state.", "The rest of the states lies in shells that aren't named, such as most elements' outer s, or in no orbital, as between the atoms. Most metals' empty p shells aren't projected on, so their neighbours' counts and shares take in part of that weight.", "The d shell of La is wide enough to take in part of the neighbours' states, so its weight in the filled states can be too high.", "The f shell of La is empty in the free atom, so its count is mixed in from other states, and its weight in the filled states depends much on the projection.", "r²SCAN puts the empty f levels of La too low, so their share of the lowest empty states can be too high.", "These states are calculated without spin–orbit coupling, which would split Se 4p and Sn 5p.", "The remaining notes are on the crystal's structure and ground state.", "r²SCAN+rVV10 puts Cu's and Ag's filled d levels too high, so such a compound's gap is typically 0.6 to 1.1 eV too narrow, and can close."], "structure": {"cell": {"a": 4.105, "b": 13.29, "c": 11.143}, "sites": [["La", "4a", 0, 0, 0], ["Cu", "4c", 0, 0.4698, 0.25], ["Sn", "4c", 0, 0.7618, 0.25], ["Se", "4c", 0, 0.0801, 0.25], ["Se", "8f", 0, 0.3519, 0.0815]], "relaxed_in": "r²SCAN+rVV10", "starting_structure": "a calculated one from the Open Quantum Materials Database"}, "values": {"filled_shells": {"La 5d": {"electrons_per_atom": 1.9, "centre_eV": null, "lower_mark_eV": null, "upper_mark_eV": -0.9}, "La 4f": {"electrons_per_atom": 0.2, "centre_eV": -1.48, "lower_mark_eV": -3.6, "upper_mark_eV": -0.4}, "Cu 3d": {"electrons_per_atom": 9.7, "centre_eV": -1.97, "lower_mark_eV": -3.2, "upper_mark_eV": -0.8}, "Sn 5s": {"electrons_per_atom": 1.9, "centre_eV": -5.84, "lower_mark_eV": -7.9, "upper_mark_eV": -1.1}, "Sn 5p": {"electrons_per_atom": 1.6, "centre_eV": null, "lower_mark_eV": null, "upper_mark_eV": -1.5}, "Se 4p": {"electrons_per_atom": 4.6, "centre_eV": -2.68, "lower_mark_eV": -4.9, "upper_mark_eV": -0.7}}, "shares_within_0.3_eV_of_the_valence_band_top_percent": {"Se 4p": 54, "Cu 3d": 28, "Sn 5s": 8, "La 5d": 3, "La 4f": 3, "Sn 5p": 1, "the rest": 3}, "shares_within_0.3_eV_of_the_conduction_band_bottom_percent": {"La 5d": 35, "Sn 5p": 34, "Se 4p": 13, "La 4f": 4, "Cu 3d": 3, "the rest": 10}, "shares_of_the_highest_filled_state_percent": {"Se 4p": 53, "Cu 3d": 30, "Sn 5s": 11, "La 4f": 2, "Sn 5p": 1, "the rest": 3}, "shares_of_the_lowest_empty_state_percent": {"La 5d": 49, "Sn 5p": 17, "Se 4p": 14, "Cu 3d": 5, "La 4f": 1, "the rest": 15}}, "ground_state": {"method": "r²SCAN+rVV10", "program": "our DFT code", "energy_above_hull_meV_per_atom": 103, "magnetic_order": "none"}, "notes_on_the_results": {"notes": ["Part of La 5d lies far down, among the s bands, which pull its lower mark down to −11.8 eV, and can pull its centre too, which comes out at −3.51 eV, so neither is given as a value.", "Part of Sn 5p lies far down, among the s bands, which pull its lower mark down to −11.6 eV, and can pull its centre too, which comes out at −4.15 eV, so neither is given as a value."]}, "run_times": {"this_property": ["Our DFT code, r²SCAN+rVV10 single point with density of states (12 atoms, 147 k-points, 980-point k-mesh for the density of states): 53 s on 16 vCPUs (Intel Xeon)."]}}